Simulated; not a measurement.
{"formula": "Cs3NaTe2", "space_group": "Ibam", "property": "orbital make-up of the electronic states", "method": {"name": "r²SCAN+rVV10, with Löwdin's projections of the states", "program": "our DFT code", "known_error": "In our tests on 61 crystals, our DFT code and VASP agreed within 0.05 eV on a centre and 1 point on a share nine times in ten, but another choice of orbitals often changes a share by 10 to 60% of itself, and typically moves a centre by 0.1 eV, or by 0.3 for an early metal's d and 0.7 for a metal's p."}, "notes": ["Our DFT code projects the states on free atoms' orbitals, made orthogonal by Löwdin's method, and our own script averages over energy, so counts and shares are approximate.", "A shell's centre is the mean energy of the middle 80% of its filled states, over all its element's atoms, and its marks are the means around their 10% and 90% points. Its count includes its share of the bonds, so a formally empty shell has one too.", "Energies are from the valence-band top, and states are counted down to −17 eV. A shell may have gaps between its marks, so its centre is a mean and needn't be a level. Weight in a distant band can pull a mark far out, and the centre too.", "The shares of the highest filled and the lowest empty state are means over any states that are degenerate with them. Those within 0.3 eV can differ, since a flatter band nearby can outweigh that state.", "The empty d shell of Cs isn't projected on, so the other atoms' shares take in part of that weight.", "These states are calculated without spin–orbit coupling, which would split Cs 5p and Te 5p.", "The remaining notes are on the crystal's structure and ground state.", "The gap in r²SCAN+rVV10 is typically 20 to 30% too narrow, by our tests.", "With spin–orbit coupling a gap in r²SCAN+rVV10 is usually too narrow, so it needn't be nearer the real one than the gap without."], "caution": "Some of these results are doubtful; see the notes after them.", "structure": {"cell": {"a": 8.661, "b": 16.948, "c": 7.715}, "sites": [["Cs", "4a", 0, 0, 0.25], ["Cs", "8j", 0.216, 0.3271, 0], ["Na", "4b", 0.5, 0, 0.25], ["Te", "8j", 0.2038, 0.6081, 0]], "relaxed_in": "r²SCAN+rVV10", "starting_structure": "a calculated one from the Alexandria database"}, "values": {"filled_shells": {"Cs 5p": {"electrons_per_atom": 6.0, "centre_eV": -8.64, "lower_mark_eV": -9.3, "upper_mark_eV": -8.2}, "Te 5s": {"electrons_per_atom": 1.8, "centre_eV": -8.98, "lower_mark_eV": -9.6, "upper_mark_eV": -8.1}, "Te 5p": {"electrons_per_atom": 5.3, "centre_eV": -0.45, "lower_mark_eV": -1.0, "upper_mark_eV": -0.2}}, "shares_within_0.3_eV_of_the_valence_band_top_percent": {"Te 5p": 94, "the rest": 6}, "shares_within_0.3_eV_of_the_conduction_band_bottom_percent": {"Te 5s": 17, "Te 5p": 5, "the rest": 79}, "shares_of_the_highest_filled_state_percent": {"Te 5p": 97, "the rest": 3}, "shares_of_the_lowest_empty_state_percent": {"Te 5s": 19, "the rest": 81}}, "ground_state": {"method": "r²SCAN+rVV10", "program": "our DFT code", "energy_above_hull_meV_per_atom": 47, "magnetic_order": "none"}, "notes_on_the_results": {"notes": ["The highest energy at which Cs 5p holds most of the states is −7.99 eV, and the next band begins 6.65 eV above that.", "The rest of the states lies in shells that aren't named, such as most elements' outer s, or in no orbital, as between the atoms. At the conduction-band bottom it is so large that the named shells are a poor description. Most metals' empty p shells aren't projected on, so their neighbours' counts and shares take in part of that weight."]}, "run_times": {"this_property": ["Our DFT code, r²SCAN+rVV10 single point with density of states (12 atoms, 4×4×4 k-mesh, 8×8×8 k-mesh for the density of states): 73 s on 16 vCPUs (Intel Xeon)."]}}